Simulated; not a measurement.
{"formula": "Li2S2O6·2H2O", "space_group": "Pnma", "property": "band gap", "method": {"name": "HSE06, without phonons or spin–orbit coupling, but for the values that name the coupling", "program": "dft"}, "notes": ["HSE06's band edges were sought on its k-mesh, at points where the ground state's bands lie at or near their edges, and where its own levels pointed to a narrower gap. So a place that symmetry doesn't fix is usually taken from those bands, and is only rough.", "Coordinates of k are in the reciprocal axes of the conventional cell."], "structure": {"cell": {"a": 5.933, "b": 10.199, "c": 9.945}, "sites": [["Li", "8d", 0.0609, 0.0673, 0.1564], ["H", "8d", 0.2016, 0.1071, 0.7579], ["H", "8d", 0.1927, 0.5457, 0.3843], ["S", "4c", 0.2586, 0.25, 0.5389], ["S", "4c", 0.4719, 0.25, 0.096], ["O", "4c", 0.0523, 0.25, 0.2647], ["O", "4c", 0.1421, 0.25, 0.6694], ["O", "8d", 0.117, 0.6296, 0.0139], ["O", "8d", 0.1432, 0.629, 0.559], ["O", "8d", 0.2436, 0.0227, 0.7974]], "relaxed_in": "r²SCAN+rVV10", "starting_structure": "a calculated one from the Materials Project"}, "values": {"band_gap_eV": 7.4, "gap_type": "direct", "valence_top_at": "near k = (0.47, 0, 0.11)", "conduction_bottom_at": "near k = (0.47, 0, 0.11)", "least_direct_gap_eV": 7.4, "band_gap_with_spin_orbit_eV": 7.4}, "ground_state": {"method": "r²SCAN+rVV10", "program": "dft", "energy_above_hull_meV_per_atom": 29, "band_gap_eV": 6.3, "magnetic_order": "none"}, "notes_on_the_results": {"notes": ["The valence bands are as high at a point near k = (0.37, 0.06, 0.28), to within 0.01 eV.", "Spin–orbit coupling doesn't change the gap in r²SCAN on this structure, and so is taken not to change HSE06's.", "The remaining notes are on the crystal's structure and ground state.", "The crystal's strongest bonds, judged by their lengths, formed chains before its relaxation, and now form a three-dimensional network."], "on_the_method": {"known_error": "In our tests on 19 crystals other than halides to which it gave over 6 eV, HSE06 missed the measured gap, mostly an edge of absorption, by 0.65 eV on average, and was usually too narrow."}}, "run_times": {"this_property": ["HSE06 single point with band energies (64 atoms, 8 k-points, bands at 6 k-points): 42 s on 16 vCPUs (AMD EPYC).", "r²SCAN single point (64 atoms, 16 k-points): 26 s on 4 vCPUs (AMD EPYC).", "r²SCAN single point (64 atoms, 60 k-points): 17 s on 16 vCPUs (AMD EPYC).", "r²SCAN single point with band energies, 3 runs (64 atoms, 16 k-points): from 17 s (bands at 55 k-points) to 21 s (bands at 23 k-points) on 16 vCPUs, summing to 57 s.", "r²SCAN+SOC single point with band energies (64 atoms, 16 k-points, with a search for the band edges over many further k-points): 53 s on 16 vCPUs (AMD EPYC).", "Together these used 47 vCPU-minutes.", "Of these, the runs added for a study of the band edges with spin–orbit coupling (methods run: r²SCAN, r²SCAN+SOC) used 36 vCPU-minutes.", "A calculation may also rest on runs that weren't added for it."]}}